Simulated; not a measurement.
{"series": "WOCl4* → WCl4* + O* on tetragonal WSi₂(112)", "what_changes": "the layer that covers the face", "about": "These values are gathered from the members' own records, and the series may have further members that aren't given here. A pair of members is compared in the methods that have both. The methods disagree on it if two put it in opposite orders, each by more than any stated margin, and it's otherwise too close to tell if one is within that margin. Signs are counted likewise. A percentage is null where the mean size is within the margin. Agreement between methods doesn't show that they're right.", "quantities": [{"quantity": "the top above the free molecule, in eV", "methods_and_checks": ["Plane-wave PAW DFT. rev-vdW-DF2 made the structures and vibrations, from starts that learned potentials proposed, and r²SCAN+rVV10, optB88-vdW and RPBE are single points on those structures. optB88-vdW is close kin to rev-vdW-DF2, so their agreement shows little. RPBE has no dispersion, so it binds large fragments too weakly, to the slab and to each other. A star marks what is adsorbed. Energies are electronic, with no zero-point energy unless they say so. PET-MAD ran with D3 dispersion. A covered cell keeps its whole layer, and no barrier to getting through that is counted. Against 15 barriers of small molecules on Ru, Rh, Ir and NiAl, derived from measurements (three are those of functionals that match molecular beams, one of them RPBE), the mean absolute error was 0.41 eV (46% of the mean size) in rev-vdW-DF2, 0.50 (55%) in r²SCAN+rVV10, 0.35 (39%) in optB88-vdW and 0.16 (18%) in RPBE. On average rev-vdW-DF2 put the 7 from the gas 0.56 eV (77%) too low, the 5 splittings on the surface 0.29 eV (31%) too low and the 3 recombinations 0.28 eV (22%) too high. In rev-vdW-DF2, 29 differences between them of over 0.2 eV (0.87 on average) were 58% off, and 86% had the right sign. So rev-vdW-DF2 missed our pass mark (0.2 eV and 25%, with differences under 50% off and 85% right in sign). RPBE met it. Trends between faces are barely tested. No measured case had a halogen, a precursor or a large ligand, or was on Mo or a silicide. That check is of clean faces. Among spectators only two values were checked, water's binding among O on Ru and CO's barrier to burning among O on Rh (with 0.44 of a layer, against the measured 0.5), and the mean absolute error was 0.18 eV (20% of the mean size) in rev-vdW-DF2, 0.33 (37%) in r²SCAN+rVV10, 0.18 (21%) in optB88-vdW and 0.27 (30%) in RPBE. These are too few for a pass."], "members": [{"member": "none", "r²SCAN+rVV10": -1.58, "optB88-vdW": -1.28, "RPBE": 0.41}, {"member": "CH3*, 6 in the cell, or 4.8 a nm²", "note": "Its own record lists doubts.", "rev-vdW-DF2": 0.65, "r²SCAN+rVV10": 0.18, "optB88-vdW": 0.36, "RPBE": 2.31}, {"member": "I*, 7 in the cell, or 5.6 a nm²", "note": "Its own record lists doubts. ", "rev-vdW-DF2": 0.59, "r²SCAN+rVV10": 0.4, "optB88-vdW": 0.28, "RPBE": 2.21}, {"member": "Cl*, 8 in the cell, or 6.4 a nm²", "note": "The saddle's mode hardly changes the reacting W–O distance, so it's mainly another motion, such as a turn, a slide or an approach to the slab. Its own record lists doubts. ", "rev-vdW-DF2": 0.95, "r²SCAN+rVV10": 0.83, "optB88-vdW": 0.86, "RPBE": 3.45}, {"member": "H*, 9 in the cell, or 7.2 a nm²", "note": "The reactants are still whole on both sides of this saddle, so it only changes how they're bound. Its own record lists doubts. ", "rev-vdW-DF2": -0.13, "r²SCAN+rVV10": -0.58, "optB88-vdW": -0.25, "RPBE": 1.35}, {"member": "O*, 15 in the cell, or 12.1 a nm²", "note": "Its own record lists doubts. ", "rev-vdW-DF2": 0.84, "r²SCAN+rVV10": 0.08, "optB88-vdW": 0.67, "RPBE": 3.1}, {"member": "Si*, 18 in the cell, or 14.5 a nm²", "note": "Its own record lists doubts.", "rev-vdW-DF2": -1.37, "r²SCAN+rVV10": -1.65, "optB88-vdW": -1.34, "RPBE": 0.33}, {"member": "W*, 23 in the cell, or 18.5 a nm²", "note": "Its own record lists doubts.", "rev-vdW-DF2": -6.54, "r²SCAN+rVV10": -7.39, "optB88-vdW": -6.56, "RPBE": -4.85}]}]}